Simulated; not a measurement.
{"step": "N2O* → N2* + O*", "covered_by": "Me-amd*, 5 in the cell, or 3.1 a nm²", "abbreviations": {"Me-amd": "N,N'-dimethylacetamidinate, C4H9N2"}, "face": "Ru(0001)", "about": "Part of a network of reactions for the thermal atomic layer deposition of Ru on itself. The slab was cut from the crystal at rev-vdW-DF2's lattice (a = 2.711, c = 4.276 Å), and is 6.4 Å thick, with its lowest 50% of atoms held. In rev-vdW-DF2's tests of this slab with Cl, CO and an adatom, a finer k-mesh than the energies' moved an energy of adsorption by up to 0.01 eV (0.5%), a wider cell (where the site was the same) by 0.01 eV (0.6%), and more held layers by 0.07 eV (3.3%), where the percentages are of those energies' mean size.", "method": "Plane-wave PAW DFT in our DFT code. rev-vdW-DF2 made the structures and vibrations, from starts that learned potentials proposed, and r²SCAN+rVV10, optB88-vdW and RPBE are single points on those structures. optB88-vdW is close kin to rev-vdW-DF2, so their agreement shows little. RPBE has no dispersion, so it binds large fragments too weakly, to the slab and to each other. A star marks what is adsorbed. Energies are electronic, with no zero-point energy unless they say so. PET-MAD ran with D3 dispersion. The slab is Ru100, with its lowest 50 atoms held, in a cell of 1.59 nm² by 25 Å, with a dipole correction. Its k-mesh is 2×2 shifted for structures and 3×3 shifted for energies, which are extrapolated from a Gaussian smearing of 0.2 eV. Each energy had a search for lower electronic states. rev-vdW-DF2's also tested for a magnet, and the other methods have spin only where it found one. In a bond or a structure the slab's atoms are marked (s) and the layer's (l), and z is from the slab's highest atom under the layer alone. Atoms count as bonded within 1.22 times the sum of their covalent radii plus 0.1 Å, and hollows of different stacking aren't told apart. Wavenumbers are with the slab held still, so by the reduced mass the stretch of a bond to one of its atoms is too low, by up to about half where that atom is much the lighter. The layer is held still too, so the stretch of a heavy atom's bond to one of its light atoms can be several times too low. The layer's copies are spectators, and whatever the equation names is added to them. Every structure has that same count, which stay whole on the slab but are arranged anew, and its energy is taken against the layer alone, as its own search arranged it, which needn't be the lowest way. What is added can squeeze the spectators into the rest of a small cell, which can cost more than on a wide face at this coverage. Only a metal atom that is added, bare or in a complex, may bond to spectators, and not if one of its ligands is their like. Any other bond to one counts as another species, and so as another step. Whether such a layer would form, or last at a process's temperature, isn't tested here. Each reactant and product is at its lowest found, in a cell of its own with the whole layer. But N2O* was sought by landing the free molecule, so a lower form may lie behind a barrier. A path may pass through such a form, and the values still count from the given one.", "the_layer_alone_in_rev-vdW-DF2": {"copies_by_their_bonds": {"N to 1 Ru (×2)": 3, "N to 1 Ru; N to 2 Ru": 2}}, "search": "The learned potential PET-MAD began 18 scans and 40 guesses with the bonds half made, tried tops in 64 further arrangements of the spectators, and refined the lowest. DFT tried 4 of its lowest paths, and a lower one may exist. Moves between sites, of the spectators too, are taken to be faster than the step.", "known_errors": ["Against 15 barriers of small molecules on Ru, Rh, Ir and NiAl, derived from measurements (three are those of functionals that match molecular beams, one of them RPBE), the mean absolute error was 0.41 eV (46% of the mean size) in rev-vdW-DF2, 0.50 (55%) in r²SCAN+rVV10, 0.35 (39%) in optB88-vdW and 0.16 (18%) in RPBE. On average rev-vdW-DF2 put the 7 from the gas 0.56 eV (77%) too low, the 5 splittings on the surface 0.29 eV (31%) too low and the 3 recombinations 0.28 eV (22%) too high. In rev-vdW-DF2, 29 differences between them of over 0.2 eV (0.87 on average) were 58% off, and 86% had the right sign. So rev-vdW-DF2 missed our pass mark (0.2 eV and 25%, with differences under 50% off and 85% right in sign). RPBE met it. Trends between faces are barely tested. No measured case had a halogen, a precursor or a large ligand, or was on Mo or a silicide.", "That check is of clean faces. Among spectators only two values were checked, water's binding among O on Ru and CO's barrier to burning among O on Rh (with 0.44 of a layer, against the measured 0.5), and the mean absolute error was 0.18 eV (20% of the mean size) in rev-vdW-DF2, 0.33 (37%) in r²SCAN+rVV10, 0.18 (21%) in optB88-vdW and 0.27 (30%) in RPBE. These are too few for a pass.", "A lower arrangement may exist. A fragment that is no step's reactant has seldom had such a start.", "Of 161 random states and tops on covered faces, a search twice as long from another seed found one lower by over 0.1 eV for 29 (18%), by 1.12 eV at most, and only a higher one for 25. It found one for 1 of the 2 that had none.", "In 14 random cases with no spin in the narrower cells, VASP's r²SCAN+rVV10 gave the saddles' heights over their two ends within 0.008 eV of this program's on average (1.0% of their mean size), and 0.04 eV at worst."], "outcome": "The top is a saddle that was converged on DFT's forces, with a negative curvature along its mode. DFT relaxations from its two sides gave the structures before and after it. Those could stop at 0.05 eV/Å, so either may be a shelf and no true minimum. The saddle's mode hardly changes the reacting N–O distance, so it's mainly another motion, such as a turn, a slide or an approach to the slab.", "top_above_the_reactants_eV": {"covered": {"rev-vdW-DF2": 0.22, "r²SCAN+rVV10": 0.25, "optB88-vdW": 0.13}, "clean": {"rev-vdW-DF2": 0.04, "r²SCAN+rVV10": 0.02, "optB88-vdW": 0.04, "RPBE": 0.08}}, "top_above_the_free_molecule_eV": {"covered": {"rev-vdW-DF2": -1.01, "r²SCAN+rVV10": -1.24, "optB88-vdW": -1.08, "RPBE": 0.44, "range": "1.68 eV, 178% of their mean size (0.23 eV without RPBE)", "signs": "differ, but only by RPBE's"}, "clean": {"rev-vdW-DF2": -1.21, "r²SCAN+rVV10": -1.44, "optB88-vdW": -1.17, "RPBE": -0.12}}, "top_above_the_products_eV": {"covered": {"rev-vdW-DF2": 3.07, "r²SCAN+rVV10": 3.23, "optB88-vdW": 3.1, "RPBE": 3.07, "range": "0.16 eV, 5% of their mean size (0.16 eV without RPBE)"}, "clean": {"rev-vdW-DF2": 2.87, "r²SCAN+rVV10": 3.02, "optB88-vdW": 2.99, "RPBE": 3.12}}, "reaction_energy_eV": {"covered": {"rev-vdW-DF2": -2.84, "r²SCAN+rVV10": -2.98, "optB88-vdW": -2.97, "RPBE": -3.07, "range": "0.23 eV, 8% of their mean size (0.14 eV without RPBE)", "signs": "agree"}, "clean": {"rev-vdW-DF2": -2.83, "r²SCAN+rVV10": -2.99, "optB88-vdW": -2.95, "RPBE": -3.04}}, "rise_of_the_top_from_the_clean_face_eV": {"rev-vdW-DF2": 0.2, "r²SCAN+rVV10": 0.2, "optB88-vdW": 0.1, "RPBE": 0.57, "range": "0.47 eV, 176% of their mean size (0.10 eV without RPBE)", "signs": "agree"}, "entrance": {"about": "A rough estimate of what it costs to get through the layer. PET-MAD pressed the molecule through the layer onto the slab and lifted it off in several ways, and DFT relaxed only the highest point of the lowest one or two, with the height of its centre held and springs that keep its bonds from stretching far, which can raise it. A point whose layer then moved by over 0.8 Å is passed over, so the easiest way in may be lower. It lay 3.2 Å from the slab. That is no saddle, it includes any rearranging of the layer, and the factor has no entropy. The layer moved by up to 0.6 Å in that relaxation, so a point further in may lie higher.", "above_the_free_molecule_eV": {"r²SCAN+rVV10": 0.32, "optB88-vdW": 0.26, "RPBE": 0.97, "signs": "agree"}, "°C": [200, 300, 400], "log10_Boltzmann_factor": {"rev-vdW-DF2": [-4.1, -3.4, -2.9], "r²SCAN+rVV10": [-3.4, -2.8, -2.4], "optB88-vdW": [-2.8, -2.3, -2.0], "RPBE": [-10.4, -8.6, -7.3], "range": [7.6, 6.3, 5.3], "range_without_RPBE": [1.3, 1.1, 0.9]}}, "rates": {"about": "By transition-state theory, at kT/h over the highest in free energy of the top and the two sides, with no tunnelling, diffusion or count of equivalent paths. Where two fragments meet, a constant is per site, and is to be multiplied by both coverages. The adsorbate's atoms vibrate harmonically on a rigid slab, with imaginary modes and those under 50 cm⁻¹ raised to that, which understates the entropy of what is loosely bound. They leave out the layer's own vibrations and the entropy of its arrangements.", "°C": [200, 300, 400], "forward": {"rev-vdW-DF2_zero_point_change_to_the_top_eV": 0.0, "rev-vdW-DF2_prefactor_over_the_top_at_300_°C_per_s": "7.2e+12", "log10_rate_constant_per_s": {"rev-vdW-DF2": [10.5, 10.9, 11.2], "r²SCAN+rVV10": [10.2, 10.7, 11.0], "optB88-vdW": [11.5, 11.7, 11.9], "RPBE": [12.9, 12.9, 12.9], "range": [2.7, 2.2, 1.9], "range_without_RPBE": [1.3, 1.0, 0.9]}}, "backward": {"rev-vdW-DF2_zero_point_change_to_the_top_eV": -0.04, "rev-vdW-DF2_prefactor_over_the_top_at_300_°C_per_s": "4.5e+12", "log10_rate_constant_per_s": {"rev-vdW-DF2": [-19.6, -14.0, -10.0], "r²SCAN+rVV10": [-21.4, -15.4, -11.2], "optB88-vdW": [-20.0, -14.3, -10.3], "RPBE": [-19.7, -14.0, -10.0], "range": [1.8, 1.4, 1.2], "range_without_RPBE": [1.8, 1.4, 1.2]}}, "from_the_gas": {"about": "Of an ideal gas that is trapped at every collision, and then either leaves or takes this step, on 15 sites a nm². It assumes a free way to where the path begins, which may be a ready hole in the layer, so the real chance may be orders of magnitude lower, as by the entrance's factor.", "collisions_per_site_and_s_at_10_Pa": [12000.0, 11000.0, 10000.0], "log10_chance_per_collision_if_the_way_in_is_free": {"rev-vdW-DF2": [0.0, 0.0, 0.0], "r²SCAN+rVV10": [0.0, 0.0, 0.0], "optB88-vdW": [0.0, 0.0, 0.0], "RPBE": [-8.5, -7.7, -7.0], "range": [8.5, 7.7, 7.0], "range_without_RPBE": [0.0, 0.0, 0.0]}}}, "in_rev-vdW-DF2": {"apart": {"N2O*": "N to 3 Ru; N to 1 Ru; O to 1 Ru", "N2*": "N to 1 Ru", "O*": "O to 3 Ru"}, "along_the_path": {"before": {"eV_against_the_top_on_the_structures_mesh": -0.04, "parting_N2–O3_Å": 1.34, "bonded": "N to 2 Ru; O to 1 Ru"}, "top": {"eV_against_the_top_on_the_structures_mesh": 0.0, "parting_N2–O3_Å": 1.38, "bonded": "N to 1 Ru; O to 1 Ru"}, "after": {"eV_against_the_top_on_the_structures_mesh": -2.56, "parting_N2–O3_Å": 4.62, "bonded": "N to 1 Ru; O to 3 Ru"}}, "at_the_top": {"bonds_to_the_slab_Å": {"N1–Ru(s)": [2.01], "O3–Ru(s)": [2.05]}, "own_bonds_Å": {"N1–N2": 1.24, "N2–O3": 1.38}, "bader_charge_e": -1.05, "bader_charges_e": {"N1": -0.48, "N2": 0.06, "O3": -0.62}, "work_function_eV": {"the_layer_alone": 2.63, "with_it": 2.83}, "wavenumbers_cm-1": "85 148 205 306 353 384 599 694 1345", "to_the_nearest_spectators_Å": ["N2–H(l) 2.32", "N2–H(l) 2.34", "N1–H(l) 2.75"], "structure_Å": "N1 0.00 0.00 1.76; N2 0.32 0.93 2.52; O3 0.39 2.21 2.01; Ru(s) -0.87 0.05 -0.04; Ru(s) 0.43 2.43 -0.03; H(l) -1.70 1.43 3.57; H(l) 2.36 1.34 3.59; H(l) 1.57 -1.70 3.24"}}, "notes": ["Some of the clean face's values are from a cell of another width.", "In RPBE the reactant lies above the free molecule at this structure, so barriers and rates from that state mean little there."], "doubts": ["Some of these results are doubtful; see the notes after them."], "notes_on_the_results": {"doubts": ["In rev-vdW-DF2 2 of 5 starts of N2O* on the clean face didn't stay as they were. The lowest of those became N2* + O*, 2.79 eV below the given state, which may be short-lived.", "On a rigid slab the saddle has no imaginary mode, so its lowest one is left out of the rates."]}, "run_times": ["a search for a fragment's layers with the learned potential PET-MAD (220 atoms): 5,787 s on 16 vCPUs (AMD EPYC).", "anneals by molecular dynamics, and relaxations with a learned potential, and not DFT (175 atoms): 136 s on one shared H100.", "relaxations with a learned potential, and not DFT (175 atoms): 3 s on one shared H100.", "rev-vdW-DF2 relaxation of a slab in our DFT code, 4 runs (175 atoms): 212 to 501 s each on 16 vCPUs (AMD EPYC).", "rev-vdW-DF2 single point on a slab in our DFT code, with a search for lower electronic states, 3 runs (175 to 178 atoms): 58 to 1,273 s each on 16 vCPUs (AMD EPYC, Intel Xeon).", "a search for a fragment's poses with the learned potential PET-MAD (103 atoms): 631 s on 16 vCPUs (AMD EPYC).", "a search for a step's saddles with the learned potential PET-MAD, 2 runs (103 to 178 atoms): 1,163 to 6,280 s each on 16 vCPUs (Intel Xeon).", "a search for a fragment's poses among spectators with the learned potential PET-MAD (178 atoms): 1,903 s on 16 vCPUs (Intel Xeon).", "rev-vdW-DF2 search for a saddle and its ends in our DFT code, with the learned potential PET-MAD choosing the steps (178 atoms): 2,786 s on 16 vCPUs (Intel Xeon).", "r²SCAN+rVV10 single point on a slab in our DFT code, with a search for lower electronic states, 2 runs (175 to 178 atoms): 311 to 393 s each on 16 vCPUs (AMD EPYC).", "optB88-vdW single point on a slab in our DFT code, with a search for lower electronic states, 2 runs (175 to 178 atoms): 117 to 207 s each on 16 vCPUs (AMD EPYC, Intel Xeon).", "RPBE single point on a slab in our DFT code, with a search for lower electronic states, 2 runs (175 to 178 atoms): 86 to 287 s each on 16 vCPUs (AMD EPYC, Intel Xeon).", "rev-vdW-DF2 force constants of an adsorbate by finite differences in our DFT code (178 atoms): 783 s on 16 vCPUs (AMD EPYC)."]}